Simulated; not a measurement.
{"material": "amorphous Hf₆₀Si₂₁Al₁₉ oxide", "nominal_atomic_percent": {"Al": 6.54, "Hf": 20.65, "O": 65.58, "Si": 7.23}, "how_its_cells_were_made": "The learned potential PET-MAD-S 1.6 cooled 6 melts of about 99 atoms (starting temperature 4000 to 4400 K) at 88 to 96 K/ps, with its pressure corrected to DFT's, to 45% of their starting temperature, and then to 300 K in a few ps. VASP, in r²SCAN+rVV10 without spin, then relaxed each glass's atoms and volume at 0 K. Springs kept the hot anions from pairing. So fast a quench leaves more disorder than a real glass has, and the composition may really crystallise or unmix.", "cell": "Number 6 of 6. One cell's values scatter about the glass's.", "atoms_in_the_cell": {"Al": 6, "Hf": 20, "O": 63, "Si": 7}, "structure": {"method": "A learned potential's quench, last relaxed in r²SCAN+rVV10 by our DFT code.", "cubic_cell_side_angstrom": 10.585, "positions_angstrom": {"Al": [[0.03, 4.3, 4.11], [3.02, 9.2, 6.92], [5.24, 2.63, 0.18], [6.33, 10.02, 7.54], [9.37, 10.13, 8.22], [6.89, 3.96, 8.21]], "Hf": [[9.91, 3.92, 0.2], [1.88, 0.15, 9.22], [7.15, 1.83, 5.44], [10.13, 6.92, 2.65], [0.68, 7.75, 6.58], [2.66, 4.95, 2.32], [1.4, 2.04, 1.67], [2.38, 7.84, 0.26], [10.17, 2.88, 7.45], [5.68, 7.27, 8.06], [5.53, 5.52, 4.84], [5.27, 9.55, 4.72], [8.38, 7.48, 10.57], [6.94, 0.48, 2.24], [7.53, 3.99, 2.68], [9.86, 10.31, 0.8], [9.87, 1.04, 4.06], [4.49, 2.55, 3.63], [8.54, 8.58, 5.32], [1.7, 9.29, 3.71]], "O": [[1.29, 6.01, 7.25], [2.76, 0.37, 7.17], [3.92, 4.61, 3.89], [10.56, 8.24, 4.44], [4.7, 1.15, 9.96], [0.07, 0.74, 8.48], [7.43, 6.98, 8.93], [9.53, 8.45, 1.49], [5.53, 7.48, 4.14], [6.51, 5.72, 2.9], [7.77, 0.5, 8.23], [10.16, 1.97, 0.89], [9.28, 4.92, 3.15], [1.13, 5.58, 3.52], [8.31, 7.37, 3.63], [3.47, 9.49, 10.16], [9.09, 9.24, 9.7], [5.89, 0.4, 6.2], [0.37, 4.24, 8.97], [5.92, 2.4, 1.82], [0.82, 0.22, 2.53], [1.37, 2.53, 6.72], [7.44, 5.41, 5.51], [2.29, 8.41, 5.53], [7.88, 0.76, 0.28], [4.5, 4.22, 0.24], [9.63, 6.03, 0.72], [6.75, 9.23, 3.33], [8.19, 2.22, 3.55], [8.04, 3.91, 0.82], [3.61, 9.78, 3.74], [9.85, 9.21, 6.86], [1.09, 4.08, 1.24], [8.91, 0.07, 2.54], [4.97, 6.25, 6.54], [1.78, 8.72, 8.07], [8.37, 10.52, 5.03], [1.42, 7.99, 2.18], [9.19, 1.98, 6.0], [5.67, 5.1, 8.68], [1.36, 6.52, 9.85], [1.01, 9.56, 10.59], [4.69, 8.91, 6.85], [7.08, 8.6, 6.71], [6.92, 7.6, 1.29], [6.59, 2.95, 6.88], [2.08, 1.58, 10.48], [6.14, 3.46, 4.36], [8.52, 4.58, 7.77], [6.6, 2.72, 9.53], [2.97, 4.67, 8.8], [4.2, 6.87, 9.53], [9.37, 6.85, 6.39], [5.77, 0.89, 3.88], [0.46, 2.69, 3.64], [10.04, 4.43, 5.79], [3.31, 6.48, 1.4], [3.19, 2.85, 2.17], [5.83, 9.41, 9.12], [5.58, 10.09, 1.16], [3.3, 1.85, 5.02], [9.04, 2.58, 9.2], [1.07, 0.37, 5.11]], "Si": [[8.79, 5.35, 6.35], [4.95, 10.18, 10.29], [2.12, 1.33, 5.97], [6.77, 7.46, 2.92], [7.79, 1.6, 9.5], [4.3, 5.21, 9.56], [1.52, 5.38, 8.71]]}}, "density": {"method": "The volume that VASP's r²SCAN+rVV10 gave after the learned potential's quench.", "known_error": "It was 4% from the measured density (root mean square) in 45 oxide glasses and dense films.", "g_per_cm3": 6.91}, "thermal_conductivity": {"method": "Calculated by the harmonic theory of Allen and Feldman, in r²SCAN+rVV10 without spin, by our plane-wave PAW DFT code. That relaxed the cell's atoms again at its volume, to 0.003 eV/Å, and found its force constants by perturbation theory, at 500 eV and Γ. They were interpolated to 4×4×4 wavevectors, with the long-ranged forces of the Born charges. A mode's diffusivity sums its couplings to the others by the heat flux, and we gave that sum's delta function a Gaussian's standard deviation of 1.3 meV, which is four spacings of the lower half of the modes. The modes have Bose–Einstein statistics, and the structure is frozen at every temperature. Anharmonicity, the long free paths of sound waves, any electrons' heat and a film's interfaces are left out.", "known_error": "It usually reads low, and it failed its check on films. For about 55 bulk oxide glasses at room temperature, it gave a median 0.8 of the measured value, and 0.65 to 1.1 for eight in ten. About a quarter of those were measured as diffusivities, which we multiplied by our own heat capacities. For 19 oxide and nitride films the median was 0.8 too, but that range was 0.5 to 1.6, and it predicted the changes between one laboratory's films no better than assuming none. In–Zn and In–Ga–Zn oxides read 0.45 to 0.75, and no oxide of Hf or Zr could be checked. Other temperatures are nearly unchecked, and the cold values can be much lower still, as Si₃N₄'s was at 100 K.", "at_300_k_w_per_m_k": 0.748, "along_x_y_and_z_at_300_k_w_per_m_k": [0.757, 0.786, 0.701], "by_temperature_w_per_m_k": {"100 K": 0.354, "150 K": 0.496, "200 K": 0.606, "250 K": 0.687, "300 K": 0.748, "400 K": 0.828, "500 K": 0.875, "600 K": 0.904}}, "dielectric_response": {"method": "Perturbation theory in r²SCAN+rVV10 by our DFT code, on a shifted 2×2×2 mesh, with the ions' part from the harmonic modes at Γ. One soft mode can dominate that part in a cell.", "known_error": "These weren't themselves checked against measurements. In 356 oxide cells both constants were a median 2% above those of a method in VASP, whose static constant erred by about 25% against measured oxides. That one was 1.6 to 1.8 times too high for five of nine films with much La or Zr, and only 0.4 to 0.6 of the four highest measured constants, those of Nb₂O₅, SrTa₂O₆, LaLuO₃ and a bismuth borate.", "electronic_dielectric_constant": 3.61, "static_dielectric_constant": 12.6, "mean_born_charges_e": {"Al": 2.87, "Hf": 4.77, "O": -2.18, "Si": 3.55}}, "run_times": ["r²SCAN+rVV10 relaxation, perturbation theory with a field and Allen–Feldman sums in our DFT code (96 atoms): 649 s on 16 vCPUs (AMD EPYC)."]}